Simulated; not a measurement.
{"series": "Core levels after adsorption of compounds of In on bare amorphous InGaZnO₄", "what_changes": "the ligands", "about": "These values are gathered from the members' own records, and the series may have further members that aren't given here. A pair of members is compared in the methods that have both. The methods disagree on it if two put it in opposite orders, each by more than any stated margin, and it's otherwise too close to tell if one is within that margin. Signs are counted likewise. A percentage is null where the mean size is within the margin. Agreement between methods doesn't show that they're right.", "quantities": [{"quantity": "In 3d5/2 binding energy from the clean face's vacuum level, in eV", "methods_and_checks": ["Plane-wave PAW DFT in VASP 6.6.1, as the difference of total energies with and without a core hole, corrected on a surface for the hole's periodic images. Each functional takes the same structure, which r²SCAN+rVV10 in our DFT code relaxed, mostly from a learned potential's proposal. Each element's binding energies are tied to one measured line, so the functionals' agreement on their size shows little, and it's their changes between members that test them. The runs have a frozen core, and on our test molecules r²SCAN's 2p shifts of Al, Si, P and S were on average 6 to 7% larger than all-electron PySCF's, by up to 0.6 eV, and some metals' were off by as large a share or more. A small shift whose initial- and final-state parts nearly cancel can be off by a larger one. A member with unlike atoms of an element gives the sort that its note names. Unless the quantity names an element, that atom can be of another element from one member to the next, as the one that binds comes first. Outside metals each face has its own zero, its vacuum level, so a change of binding energy between faces includes that of their potentials, and spectra wouldn't show it as it stands. Members can differ in their site and coverage, and their own records have the known errors."], "members": [{"member": "InCl3", "note": "3d5/2 of In in InCl3, bonded to 3 Cl, and to 2 O of the surface; its sort is unchecked against measurements", "r²SCAN": 451.21, "HSE06": 451.28, "PBEsol": 451.0}, {"member": "InCp", "note": "3d5/2 of In in InCp, bonded to O of the surface; its own record has a doubt; its sort is unchecked against measurements", "r²SCAN": 451.01, "HSE06": 451.08, "PBEsol": 450.9}, {"member": "InEt3", "note": "3d5/2 of In in InEt3, bonded to 3 C, and to O of the surface; its sort is unchecked against measurements", "r²SCAN": 449.53, "HSE06": 449.56, "PBEsol": 449.48}, {"member": "InMe2(dmp)", "note": "3d5/2 of In in InMe2(dmp), bonded to 2 C and N, and to O of the surface; its own record has a doubt; its sort is unchecked against measurements", "r²SCAN": 450.8, "HSE06": 450.87, "PBEsol": 450.66}, {"member": "In(NMe2)3", "note": "3d5/2 of In in In(NMe2)3, bonded to 3 N, and to 2 O of the surface; its sort is unchecked against measurements", "r²SCAN": 450.7, "HSE06": 450.84, "PBEsol": 450.5}], "agreement": {"margin": 0.1, "all methods": {"on_each_member's_sign": {"agree": 5, "disagree": 0}, "on_each_pair's_order": {"agree": 8, "disagree": 0, "too_close_to_tell": 2}}, "HSE06 against r²SCAN": {"on_each_member's_sign": {"agree": 5, "disagree": 0}, "on_each_pair's_order": {"agree": 9, "disagree": 0, "too_close_to_tell": 1}, "mean_difference": 0.076, "mean_absolute_difference_as_percent_of_the_mean_size": 0.0, "mean_absolute_difference_in_changes_between_members_as_percent_of_their_mean_size": 6.0}, "PBEsol against r²SCAN": {"on_each_member's_sign": {"agree": 5, "disagree": 0}, "on_each_pair's_order": {"agree": 8, "disagree": 0, "too_close_to_tell": 2}, "mean_difference": -0.142, "mean_absolute_difference_as_percent_of_the_mean_size": 0.0, "mean_absolute_difference_in_changes_between_members_as_percent_of_their_mean_size": 11.2}}}, {"quantity": "shift of the named atom's line from the free molecule's, in eV", "methods_and_checks": ["Plane-wave PAW DFT in VASP 6.6.1, as the difference of total energies with and without a core hole, corrected on a surface for the hole's periodic images. Each functional takes the same structure, which r²SCAN+rVV10 in our DFT code relaxed, mostly from a learned potential's proposal. Each element's binding energies are tied to one measured line, so the functionals' agreement on their size shows little, and it's their changes between members that test them. The runs have a frozen core, and on our test molecules r²SCAN's 2p shifts of Al, Si, P and S were on average 6 to 7% larger than all-electron PySCF's, by up to 0.6 eV, and some metals' were off by as large a share or more. A small shift whose initial- and final-state parts nearly cancel can be off by a larger one. A member with unlike atoms of an element gives the sort that its note names. Unless the quantity names an element, that atom can be of another element from one member to the next, as the one that binds comes first. Outside metals each face has its own zero, its vacuum level, so a change of binding energy between faces includes that of their potentials, and spectra wouldn't show it as it stands. Members can differ in their site and coverage, and their own records have the known errors."], "members": [{"member": "InCl3", "note": "3d5/2 of In in InCl3, bonded to 3 Cl, and to 2 O of the surface; counted from free InCl3's In bonded to 3 Cl; its sort is unchecked against measurements", "r²SCAN": -2.08, "HSE06": -2.05, "PBEsol": -2.16}, {"member": "InCp", "note": "3d5/2 of In in InCp, bonded to O of the surface; counted from free InCp's In bonded to 5 C; its own record has a doubt; its sort is unchecked against measurements", "r²SCAN": 0.37, "HSE06": 0.44, "PBEsol": 0.25}, {"member": "InEt3", "note": "3d5/2 of In in InEt3, bonded to 3 C, and to O of the surface; counted from free InEt3's In bonded to 3 C; its sort is unchecked against measurements", "r²SCAN": -0.6, "HSE06": -0.58, "PBEsol": -0.65}, {"member": "InMe2(dmp)", "note": "3d5/2 of In in InMe2(dmp), bonded to 2 C and N, and to O of the surface; counted from free InMe2(dmp)'s In bonded to 3 C and N; its own record has a doubt; its sort is unchecked against measurements", "r²SCAN": 1.64, "HSE06": 1.72, "PBEsol": 1.5}, {"member": "In(NMe2)3", "note": "3d5/2 of In in In(NMe2)3, bonded to 3 N, and to 2 O of the surface; counted from free In(NMe2)3's In bonded to 3 N; its sort is unchecked against measurements", "r²SCAN": 0.6, "HSE06": 0.62, "PBEsol": 0.44}], "agreement": {"margin": 0.1, "all methods": {"on_each_member's_sign": {"agree": 5, "disagree": 0}, "on_each_pair's_order": {"agree": 10, "disagree": 0}}, "HSE06 against r²SCAN": {"on_each_member's_sign": {"agree": 5, "disagree": 0}, "on_each_pair's_order": {"agree": 10, "disagree": 0}, "mean_difference": 0.044, "mean_absolute_difference_as_percent_of_the_mean_size": 4.2, "mean_absolute_difference_in_changes_between_members_as_percent_of_their_mean_size": 2.0}, "PBEsol against r²SCAN": {"on_each_member's_sign": {"agree": 5, "disagree": 0}, "on_each_pair's_order": {"agree": 10, "disagree": 0}, "mean_difference": -0.11, "mean_absolute_difference_as_percent_of_the_mean_size": 10.4, "mean_absolute_difference_in_changes_between_members_as_percent_of_their_mean_size": 3.2}}}, {"quantity": "shift from the substrate's own line, of a surface atom that the species has changed, in eV", "methods_and_checks": ["Plane-wave PAW DFT in VASP 6.6.1, as the difference of total energies with and without a core hole, corrected on a surface for the hole's periodic images. Each functional takes the same structure, which r²SCAN+rVV10 in our DFT code relaxed, mostly from a learned potential's proposal. Each element's binding energies are tied to one measured line, so the functionals' agreement on their size shows little, and it's their changes between members that test them. The runs have a frozen core, and on our test molecules r²SCAN's 2p shifts of Al, Si, P and S were on average 6 to 7% larger than all-electron PySCF's, by up to 0.6 eV, and some metals' were off by as large a share or more. A small shift whose initial- and final-state parts nearly cancel can be off by a larger one. A member with unlike atoms of an element gives the sort that its note names. Unless the quantity names an element, that atom can be of another element from one member to the next, as the one that binds comes first. Outside metals each face has its own zero, its vacuum level, so a change of binding energy between faces includes that of their potentials, and spectra wouldn't show it as it stands. Members can differ in their site and coverage, and their own records have the known errors."], "members": [{"member": "InCl3", "note": "2p3/2 of surface Zn bonded to 3 O, and to Cl of the species; its sort is unchecked against measurements", "r²SCAN": 0.5, "HSE06": 0.49, "PBEsol": 0.48}, {"member": "InCp", "note": "2p3/2 of surface Zn bonded to 3 O, and to C of the species; its own record has a doubt; its sort is unchecked against measurements", "r²SCAN": 0.11, "HSE06": 0.07, "PBEsol": 0.18}, {"member": "InEt3", "note": "2p3/2 of surface Zn bonded to 3 O, and to C of the species; its sort is unchecked against measurements", "r²SCAN": 0.14, "HSE06": 0.15, "PBEsol": 0.15}, {"member": "InMe2(dmp)", "note": "1s of surface O bonded to 2 Ga, and to In of the species; its own record has a doubt; its sort is unchecked against measurements", "r²SCAN": 0.06, "HSE06": 0.06, "PBEsol": 0.09}, {"member": "In(NMe2)3", "note": "2p3/2 of surface Zn bonded to 3 O, and to N of the species; its sort is unchecked against measurements", "r²SCAN": 0.26, "HSE06": 0.26, "PBEsol": 0.25}], "agreement": {"margin": 0.1, "all methods": {"on_each_member's_sign": {"agree": 3, "disagree": 0, "too_close_to_tell": 2}, "on_each_pair's_order": {"agree": 5, "disagree": 0, "too_close_to_tell": 5}}, "HSE06 against r²SCAN": {"on_each_member's_sign": {"agree": 3, "disagree": 0, "too_close_to_tell": 2}, "on_each_pair's_order": {"agree": 7, "disagree": 0, "too_close_to_tell": 3}, "mean_difference": -0.008, "mean_absolute_difference_as_percent_of_the_mean_size": 5.6, "mean_absolute_difference_in_changes_between_members_as_percent_of_their_mean_size": 10.7}, "PBEsol against r²SCAN": {"on_each_member's_sign": {"agree": 4, "disagree": 0, "too_close_to_tell": 1}, "on_each_pair's_order": {"agree": 5, "disagree": 0, "too_close_to_tell": 5}, "mean_difference": 0.016, "mean_absolute_difference_as_percent_of_the_mean_size": 13.1, "mean_absolute_difference_in_changes_between_members_as_percent_of_their_mean_size": 21.4}}}, {"quantity": "C 1s binding energy from the clean face's vacuum level, in eV", "methods_and_checks": ["Plane-wave PAW DFT in VASP 6.6.1, as the difference of total energies with and without a core hole, corrected on a surface for the hole's periodic images. Each functional takes the same structure, which r²SCAN+rVV10 in our DFT code relaxed, mostly from a learned potential's proposal. Each element's binding energies are tied to one measured line, so the functionals' agreement on their size shows little, and it's their changes between members that test them. The runs have a frozen core, and on our test molecules r²SCAN's 2p shifts of Al, Si, P and S were on average 6 to 7% larger than all-electron PySCF's, by up to 0.6 eV, and some metals' were off by as large a share or more. A small shift whose initial- and final-state parts nearly cancel can be off by a larger one. A member with unlike atoms of an element gives the sort that its note names. Unless the quantity names an element, that atom can be of another element from one member to the next, as the one that binds comes first. Outside metals each face has its own zero, its vacuum level, so a change of binding energy between faces includes that of their potentials, and spectra wouldn't show it as it stands. Members can differ in their site and coverage, and their own records have the known errors."], "members": [{"member": "InCp", "note": "1s of C in InCp, bonded to H and 2 C, and to Zn of the surface; its own record has a doubt; its sort is unchecked against measurements", "r²SCAN": 289.92, "HSE06": 290.0, "PBEsol": 289.98}, {"member": "InEt3", "note": "1s of C in InEt3, bonded to 2 H, C and In, and to Zn of the surface; its sort is unchecked against measurements", "r²SCAN": 289.63, "HSE06": 289.7, "PBEsol": 289.69}, {"member": "InMe2(dmp)", "note": "1s of C in InMe2(dmp), bonded to 2 H and C, and to Ga of the surface; its own record has a doubt; its sort is unchecked against measurements", "r²SCAN": 289.28, "HSE06": 289.35, "PBEsol": 289.35}, {"member": "In(NMe2)3", "note": "1s of C in In(NMe2)3, bonded to 3 H and N; its sort is unchecked against measurements", "r²SCAN": 291.4, "HSE06": 291.47, "PBEsol": 291.31}], "agreement": {"margin": 0.1, "all methods": {"on_each_member's_sign": {"agree": 4, "disagree": 0}, "on_each_pair's_order": {"agree": 6, "disagree": 0}}, "HSE06 against r²SCAN": {"on_each_member's_sign": {"agree": 4, "disagree": 0}, "on_each_pair's_order": {"agree": 6, "disagree": 0}, "mean_difference": 0.0725, "mean_absolute_difference_as_percent_of_the_mean_size": 0.0, "mean_absolute_difference_in_changes_between_members_as_percent_of_their_mean_size": 0.5}, "PBEsol against r²SCAN": {"on_each_member's_sign": {"agree": 4, "disagree": 0}, "on_each_pair's_order": {"agree": 6, "disagree": 0}, "mean_difference": 0.025, "mean_absolute_difference_as_percent_of_the_mean_size": 0.0, "mean_absolute_difference_in_changes_between_members_as_percent_of_their_mean_size": 7.2}}}, {"quantity": "N 1s binding energy from the clean face's vacuum level, in eV", "methods_and_checks": ["Plane-wave PAW DFT in VASP 6.6.1, as the difference of total energies with and without a core hole, corrected on a surface for the hole's periodic images. Each functional takes the same structure, which r²SCAN+rVV10 in our DFT code relaxed, mostly from a learned potential's proposal. Each element's binding energies are tied to one measured line, so the functionals' agreement on their size shows little, and it's their changes between members that test them. The runs have a frozen core, and on our test molecules r²SCAN's 2p shifts of Al, Si, P and S were on average 6 to 7% larger than all-electron PySCF's, by up to 0.6 eV, and some metals' were off by as large a share or more. A small shift whose initial- and final-state parts nearly cancel can be off by a larger one. A member with unlike atoms of an element gives the sort that its note names. Unless the quantity names an element, that atom can be of another element from one member to the next, as the one that binds comes first. Outside metals each face has its own zero, its vacuum level, so a change of binding energy between faces includes that of their potentials, and spectra wouldn't show it as it stands. Members can differ in their site and coverage, and their own records have the known errors."], "members": [{"member": "InMe2(dmp)", "note": "1s of N in InMe2(dmp), bonded to 3 C and In; its own record has a doubt; its sort is unchecked against measurements", "r²SCAN": 406.64, "HSE06": 406.77, "PBEsol": 406.71}, {"member": "In(NMe2)3", "note": "1s of N in In(NMe2)3, bonded to 2 C and In, and to Ga of the surface; its sort is unchecked against measurements", "r²SCAN": 404.18, "HSE06": 404.28, "PBEsol": 404.3}], "agreement": {"margin": 0.1, "all methods": {"on_each_member's_sign": {"agree": 2, "disagree": 0}, "on_each_pair's_order": {"agree": 1, "disagree": 0}}, "HSE06 against r²SCAN": {"on_each_member's_sign": {"agree": 2, "disagree": 0}, "on_each_pair's_order": {"agree": 1, "disagree": 0}, "mean_difference": 0.115, "mean_absolute_difference_as_percent_of_the_mean_size": 0.0, "mean_absolute_difference_in_changes_between_members_as_percent_of_their_mean_size": 1.2}, "PBEsol against r²SCAN": {"on_each_member's_sign": {"agree": 2, "disagree": 0}, "on_each_pair's_order": {"agree": 1, "disagree": 0}, "mean_difference": 0.095, "mean_absolute_difference_as_percent_of_the_mean_size": 0.0, "mean_absolute_difference_in_changes_between_members_as_percent_of_their_mean_size": 2.0}}}]}